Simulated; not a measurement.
{"material": "amorphous La₄₉Ti₂₃Zr₁₆Hf₁₂ oxide", "nominal_atomic_percent": {"Hf": 4.36, "La": 17.79, "O": 63.7, "Ti": 8.35, "Zr": 5.81}, "how_its_cells_were_made": "The learned potential PET-MAD-S 1.6 cooled 6 melts of about 101 atoms (starting temperature 3700 to 4300 K) at 81 to 95 K/ps, with its pressure corrected to DFT's, to 45% of their starting temperature, and then to 300 K in a few ps. VASP, in r²SCAN+rVV10 without spin, then relaxed each glass's atoms and volume at 0 K. Springs kept the hot anions from pairing. So fast a quench leaves more disorder than a real glass has, and the composition may really crystallise or unmix.", "cell": "Number 5 of 5. One cell's values scatter about the glass's.", "atoms_in_the_cell": {"Hf": 4, "La": 18, "O": 65, "Ti": 9, "Zr": 6}, "structure": {"method": "A learned potential's quench, last relaxed in r²SCAN+rVV10 by our DFT code.", "cubic_cell_side_angstrom": 11.345, "positions_angstrom": {"Hf": [[10.45, 8.38, 8.11], [4.63, 2.74, 10.62], [3.03, 7.85, 2.1], [0.37, 6.8, 11.09]], "La": [[8.73, 8.81, 0.27], [7.93, 0.89, 1.8], [8.38, 8.55, 4.24], [0.03, 9.82, 2.53], [6.21, 5.56, 1.86], [5.54, 10.31, 5.02], [4.66, 6.56, 5.37], [2.43, 4.32, 1.96], [10.22, 3.92, 7.68], [8.36, 1.35, 5.59], [0.27, 1.92, 3.98], [11.07, 6.3, 5.07], [4.86, 6.16, 9.74], [0.63, 0.86, 7.71], [0.06, 1.74, 11.31], [3.32, 0.32, 2.1], [7.33, 7.59, 7.68], [5.53, 11.01, 9.86]], "O": [[10.95, 8.35, 0.73], [4.07, 1.42, 8.86], [3.8, 4.04, 9.0], [7.06, 7.93, 2.08], [4.64, 7.64, 0.6], [7.18, 6.6, 10.06], [9.41, 1.73, 3.47], [3.52, 7.29, 8.08], [5.02, 10.72, 7.34], [4.78, 4.5, 0.3], [4.13, 0.92, 0.15], [3.74, 8.82, 5.92], [8.84, 4.29, 9.55], [1.78, 5.76, 9.85], [6.87, 3.38, 5.17], [9.8, 5.11, 3.46], [7.55, 0.45, 8.95], [9.03, 10.05, 2.34], [6.51, 1.78, 11.12], [7.94, 2.85, 7.56], [0.66, 10.97, 4.78], [8.38, 5.75, 0.93], [3.98, 6.29, 2.99], [6.36, 8.16, 5.68], [2.49, 10.78, 7.1], [4.27, 4.09, 5.59], [10.55, 10.42, 7.97], [2.45, 3.16, 11.16], [4.58, 9.46, 2.71], [1.75, 6.56, 1.26], [9.11, 2.55, 0.38], [1.04, 0.64, 1.98], [1.52, 4.45, 7.58], [2.28, 6.05, 5.88], [5.37, 1.81, 6.47], [9.44, 11.03, 11.05], [6.95, 6.0, 4.13], [6.17, 3.45, 9.3], [7.84, 10.54, 5.26], [6.58, 10.15, 0.48], [8.68, 9.19, 9.11], [5.55, 8.66, 8.76], [3.9, 2.71, 2.78], [9.91, 7.14, 9.88], [2.48, 2.18, 6.53], [5.91, 5.64, 7.38], [0.18, 3.34, 1.89], [11.0, 6.29, 7.69], [9.11, 5.0, 5.9], [0.7, 2.74, 9.22], [3.35, 9.79, 9.5], [10.6, 2.08, 6.19], [1.46, 3.99, 4.44], [0.98, 11.21, 10.12], [2.28, 9.45, 0.86], [3.87, 0.62, 4.63], [9.32, 8.0, 6.54], [7.69, 3.84, 2.6], [0.86, 8.32, 6.76], [6.37, 1.02, 3.61], [2.05, 8.7, 3.62], [0.93, 8.24, 9.53], [10.6, 8.12, 3.97], [9.85, 1.52, 9.12], [10.65, 5.18, 0.11]], "Ti": [[8.79, 5.79, 10.49], [4.01, 9.13, 7.84], [8.08, 4.65, 4.37], [1.81, 9.69, 10.42], [5.72, 8.88, 1.42], [9.22, 11.05, 9.24], [2.45, 4.02, 5.96], [2.06, 3.94, 9.5], [3.84, 0.93, 7.15]], "Zr": [[7.95, 2.39, 9.78], [1.66, 6.54, 7.8], [5.03, 2.3, 4.38], [1.81, 9.56, 5.52], [9.62, 4.16, 1.69], [6.11, 3.63, 7.25]]}}, "density": {"method": "The volume that VASP's r²SCAN+rVV10 gave after the learned potential's quench.", "known_error": "It was 4% from the measured density (root mean square) in 45 oxide glasses and dense films.", "g_per_cm3": 5.95}, "thermal_conductivity": {"method": "Calculated by the harmonic theory of Allen and Feldman, in r²SCAN+rVV10 without spin, by our plane-wave PAW DFT code. That relaxed the cell's atoms again at its volume, to 0.003 eV/Å, and found its force constants by perturbation theory, at 500 eV and Γ. They were interpolated to 4×4×4 wavevectors, with the long-ranged forces of the Born charges. A mode's diffusivity sums its couplings to the others by the heat flux, and we gave that sum's delta function a Gaussian's standard deviation of 0.96 meV, which is four spacings of the lower half of the modes. The modes have Bose–Einstein statistics, and the structure is frozen at every temperature. Anharmonicity, the long free paths of sound waves, any electrons' heat and a film's interfaces are left out.", "known_error": "It usually reads low, and it failed its check on films. For about 55 bulk oxide glasses at room temperature, it gave a median 0.8 of the measured value, and 0.65 to 1.1 for eight in ten. About a quarter of those were measured as diffusivities, which we multiplied by our own heat capacities. For 19 oxide and nitride films the median was 0.8 too, but that range was 0.5 to 1.6, and it predicted the changes between one laboratory's films no better than assuming none. In–Zn and In–Ga–Zn oxides read 0.45 to 0.75, and no oxide of Hf or Zr could be checked. Other temperatures are nearly unchecked, and the cold values can be much lower still, as Si₃N₄'s was at 100 K.", "at_300_k_w_per_m_k": 0.798, "along_x_y_and_z_at_300_k_w_per_m_k": [0.798, 0.825, 0.769], "by_temperature_w_per_m_k": {"100 K": 0.412, "150 K": 0.563, "200 K": 0.671, "250 K": 0.745, "300 K": 0.798, "400 K": 0.861, "500 K": 0.896, "600 K": 0.917}}, "dielectric_response": {"method": "Perturbation theory in r²SCAN+rVV10 by our DFT code, on a shifted 2×2×2 mesh, with the ions' part from the harmonic modes at Γ. One soft mode can dominate that part in a cell.", "known_error": "These weren't themselves checked against measurements. In 356 oxide cells both constants were a median 2% above those of a method in VASP, whose static constant erred by about 25% against measured oxides. That one was 1.6 to 1.8 times too high for five of nine films with much La or Zr, and only 0.4 to 0.6 of the four highest measured constants, those of Nb₂O₅, SrTa₂O₆, LaLuO₃ and a bismuth borate.", "electronic_dielectric_constant": 4.44, "static_dielectric_constant": 21.4, "mean_born_charges_e": {"Hf": 5.03, "La": 4.23, "O": -2.55, "Ti": 4.37, "Zr": 4.97}}, "notes_on_the_results": {"remarks": ["One melt gave no relaxation. The relaxation stalled."]}, "run_times": ["r²SCAN+rVV10 relaxation, perturbation theory with a field and Allen–Feldman sums in our DFT code (102 atoms): 806 s on 16 vCPUs (AMD EPYC)."]}